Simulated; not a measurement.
{"formula": "Ba4PdAu3", "space_group": "Pmm2", "property": "orbital make-up of the electronic states", "method": {"name": "r²SCAN, with Löwdin's projections of the states", "program": "our DFT code", "known_error": "In our tests on 61 crystals, our DFT code and VASP agreed within 0.05 eV on a centre and 1 point on a share nine times in ten, but another choice of orbitals often changes a share by 10 to 60% of itself, and typically moves a centre by 0.1 eV, or by 0.3 for an early metal's d and 0.7 for a metal's p."}, "notes": ["Our DFT code projects the states on free atoms' orbitals, made orthogonal by Löwdin's method, and our own script averages over energy, so counts and shares are approximate.", "A shell's centre is the mean energy of the middle 80% of its filled states, over all its element's atoms, and its marks are the means around their 10% and 90% points. Its count includes its share of the bonds, so a formally empty shell has one too.", "Energies are from the Fermi level, and states are counted down to −12 eV, or −17 for Ba 5p. A shell may have gaps between its marks, so its centre is a mean and needn't be a level. Weight in a distant band can pull a mark far out, and the centre too.", "Densities of states are of both spins, and are converged to about 5%, except beside narrow peaks and in dips. Those at the Fermi level are averaged over about 0.1 eV, so beside a steep edge they take in its tail.", "The rest of the states lies in shells that aren't named, such as most elements' outer s, or in no orbital, as between the atoms. Most metals' empty p shells aren't projected on, so their neighbours' counts and shares take in part of that weight.", "The empty d shell of Ba is projected on for the shares, and not for the counts.", "The d shell of Ba is wide enough to take in part of the neighbours' states, so its weight at the Fermi level can be too high.", "These states are calculated without spin–orbit coupling, which would split Au 5d and Ba 5p."], "structure": {"cell": {"a": 4.483, "b": 4.85, "c": 12.136}, "sites": [["Ba", "1a", 0, 0, 0], ["Ba", "1b", 0, 0.5, 0.2785], ["Ba", "1c", 0.5, 0, 0.5111], ["Ba", "1d", 0.5, 0.5, 0.7774], ["Pd", "1a", 0, 0, 0.7139], ["Au", "1b", 0, 0.5, 0.5689], ["Au", "1c", 0.5, 0, 0.2198], ["Au", "1d", 0.5, 0.5, 0.0627]], "relaxed_in": "r²SCAN", "starting_structure": "a calculated one from the Alexandria database"}, "values": {"filled_shells": {"Ba 5p": {"electrons_per_atom": 6.0, "centre_eV": -14.25, "lower_mark_eV": -14.5, "upper_mark_eV": -14.0}, "Pd 4d": {"electrons_per_atom": 9.7, "centre_eV": -2.46, "lower_mark_eV": -3.2, "upper_mark_eV": -2.1}, "Au 5d": {"electrons_per_atom": 9.8, "centre_eV": -4.67, "lower_mark_eV": -5.2, "upper_mark_eV": -4.1}}, "states_at_the_fermi_level_per_eV_per_atom": 0.69, "mean_states_per_eV_per_atom_in_ranges_from_the_fermi_level": {"−1.5 to 0 eV": 0.34, "−0.3 to 0 eV": 0.59, "0 to 0.3 eV": 0.75, "0 to 1.5 eV": 0.98}, "shares_at_the_fermi_level_percent": {"Ba 5d": 63, "Au 5d": 2, "Pd 4d": 2, "the rest": 33}, "states_at_the_fermi_level_per_eV_per_atom_of_its_element": {"Ba 5d": 0.87, "Pd 4d": 0.097, "Au 5d": 0.039}}, "ground_state": {"method": "r²SCAN", "program": "our DFT code", "energy_above_hull_meV_per_atom": 4, "magnetic_order": "none"}, "notes_on_the_results": {"notes": ["Within 1.5 eV of the Fermi level the density of states, per eV and atom and averaged over about 0.1 eV, is highest (1.42) at +1.35 eV. Within 1.5 eV of the Fermi level it is lowest (0.076) at −1.10 eV."]}, "run_times": {"this_property": ["Our DFT code, r²SCAN single point with density of states, 2 runs (8 atoms, 192 k-points, 1,260-point k-mesh for the density of states): 56 to 73 s each on 16 vCPUs (AMD EPYC).", "Of these, the runs added for the analysis of the shells (methods run: r²SCAN) used 19 vCPU-minutes.", "Of these, the runs added for the analysis of the Fermi level (methods run: r²SCAN) used 15 vCPU-minutes.", "A calculation may also rest on runs that weren't added for it."]}}